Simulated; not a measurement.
{"property": "XPS core-level shifts at a defect", "host": "crystalline InGaZnO₄, with Ga and Zn ordered in rows", "formula": "InGaZnO4", "space_group": "P2/m", "defect": "N on a site of O next to a vacancy of O", "symbol": "N_O–v_O(+1)", "charge": 1, "series": ["Core-level shifts of N in crystalline InGaZnO₄, with Ga and Zn ordered in rows", "Core-level shifts of the host's atoms around a guest on a site of O next to a vacancy of O in crystalline InGaZnO₄, with Ga and Zn ordered in rows"], "method": "Every value is calculated by DFT, and not measured, in the plane-wave PAW program VASP 6.6.1. The cell has 168 sites, on a lattice from r²SCAN in our DFT code, with one mean-value k-point, a cutoff of 410 eV, a finer grid for the density than usual and the PAW files Ga_d_GW, In_d, N, O and Zn. The start is the lowest state of this charge in an earlier search of many sites, shapes and spins, in r²SCAN and HSE06. Its relaxation is in the meta-GGA r²SCAN, as a closed shell. That state's bonds, charges and core levels are used to choose at most three atoms, within 5.5 Å of the defect. On that structure, r²SCAN, the screened hybrid HSE06 and the GGA PBEsol give each one's binding energy as the difference of two total energies (ΔSCF), without and with a whole core hole. Its electron leaves the cell, the valence electrons relax, and the atoms and the other core electrons are held. The hole has no spin, and there is no spin–orbit coupling. Such an energy holds a constant of the PAW file, so only its shift is given, from a reference in the same supercell. Our own code aligns each cell with the perfect one by its far atoms' core levels, and takes out the potential of a charged defect's images, as Kumagai and Oba's point charges (Phys. Rev. B 89, 195205) in the crystal's calculated static permittivity. Bader charges are from critic2, with the smooth valence density summed in the whole density's basins, so they can differ from all-electron ones. The warm-ups start from neutral atoms' density, which in a charged cell draws a harmless warning from VASP's mixer (BRMIX).", "definitions": "A positive shift is to a higher binding energy. It's that between two peaks of one sample, with one Fermi level, in the limit of few defects. A defect that moves the Fermi level also moves all the peaks together, which isn't counted. A charged defect's own potential is counted, with no screening by free carriers or by a nearby defect of the other sign. The initial-state part is from the Kohn–Sham core level in the ground state, and the screening part is the rest, which is negative where the electrons screen the hole better than at the reference. The final state is the one that an SCF with a closed shell reached, and there are no satellites, widths or intensities. Few atoms lie beside a dilute defect, so a shift doesn't show that its peak could be seen. A small v is a vacancy.", "lab_check": "This method missed its lab check, whose mark was a mean miss of 25%. On 36 shifts of a host's atom with one or two known bonds changed, r²SCAN's mean miss was 0.63 eV, or 56% of the measured shifts' mean size (59% in HSE06 and 52% in PBEsol). Of the 34 that were measured at 0.3 eV or more, it gave 33 the right sign and 1 almost no shift, but it gave the smaller shift of Si–H in silicon the wrong sign. All are lines of O, C, Si, Ge or As, so no metal's line was checked, and none was measured at a lone defect in a bulk crystal. They are of the same bond at a surface, at an interface or in a film, where its strain, screening and charge differ. Our shift was too large in 13 of the 14 where our defect was charged (mostly O–H), and too small in 15 of the 22 where it was neutral. On 6 shifts between two forms of a guest, mostly in heavily doped or implanted samples, r²SCAN's mean miss was 2.55 eV (89%), with every sign right. Most of that miss is from two shifts in SiO₂ between forms of opposite charge, which it made about 2.5 times too large.", "known_error": "In our tests in r²SCAN, a cell about twice as large moved 35 shifts at 16 charged defects by a mean 0.02 eV (1.5% of their mean size) and at most 0.08, and 12 shifts at 6 neutral ones by a mean 0.04 eV (6%) and at most 0.15, at a deep defect in silicon. A cutoff of 600 eV with harder PAW files for the light elements moved 20 shifts by a mean 0.01 eV (0.7%). Like atoms' core levels in the perfect cells differ by up to 0.04 eV, and mostly by under 0.01, so a shift of under 0.1 eV means little. Searching 61 defects again, with three times the random moves, found a lower state at 7 of their 183 stable charges (4%).", "lines": [{"line": "N 1s", "atom": "N1", "which": "the defect's own N", "neighbours_in_r²SCAN": "2 Ga at 1.85 to 1.90 Å and 2 Zn at 2.00 to 2.01 Å", "Bader_charge_in_r²SCAN_e": -1.54, "against": "the line of N_O(-1) in the same crystal", "shift_eV": {"r²SCAN": 1.35, "HSE06": 1.4, "PBEsol": 1.26}, "agreement_between_methods": "The three methods agree on the sign. They span 0.14 eV, or 10% of their mean size.", "parts_in_r²SCAN_eV": {"initial_state": 1.45, "screening": -0.1}, "alignment_and_images_included_in_r²SCAN_eV": 0.54, "reference_sites_in_r²SCAN": [{"neighbours": "2 Ga at 1.87 Å and 2 Zn at 1.93 to 2.07 Å", "Bader_charge_e": -1.57}]}, {"line": "Ga 2p", "atom": "Ga3", "which": "the Ga whose bonds the defect changes most, or one of several such, which is on or near a site of its own, 1.9 Å from the nearest part of the defect", "neighbours_in_r²SCAN": "3 O at 1.89 Å and 1 N at 1.90 Å", "Bader_charge_in_r²SCAN_e": 1.76, "against": "the line of Ga in the perfect crystal", "shift_eV": {"r²SCAN": 0.38, "HSE06": 0.41, "PBEsol": 0.39}, "agreement_between_methods": "The three methods agree on the sign. They span 0.03 eV, or 8% of their mean size.", "parts_in_r²SCAN_eV": {"initial_state": 0.61, "screening": -0.23}, "alignment_and_images_included_in_r²SCAN_eV": 0.25, "reference_sites_in_r²SCAN": [{"neighbours": "5 O at 1.88 to 2.15 Å", "Bader_charge_e": 1.93}]}, {"line": "O 1s", "atom": "O9", "which": "of the O at and around the defect, the one with the largest initial-state shift, which is on or near a site of its own, 2.5 Å from the nearest part of the defect", "neighbours_in_r²SCAN": "2 Ga at 1.91 to 1.98 Å and 2 Zn at 2.06 to 2.12 Å", "Bader_charge_in_r²SCAN_e": -1.3, "against": "the line of O on the same kind of site in the perfect crystal", "shift_eV": {"r²SCAN": 0.72, "HSE06": 0.75, "PBEsol": 0.7}, "shift_from_the_mean_line_of_all_its_sites_eV": {"r²SCAN": 0.99, "HSE06": 1.02, "PBEsol": 0.96}, "agreement_between_methods": "The three methods agree on the sign. They span 0.05 eV, or 7% of their mean size.", "parts_in_r²SCAN_eV": {"initial_state": 0.92, "screening": -0.2}, "alignment_and_images_included_in_r²SCAN_eV": 0.25, "reference_sites_in_r²SCAN": [{"share": 0.25, "neighbours": "2 Ga at 1.88 to 2.15 Å and 2 Zn at 1.97 to 1.98 Å", "Bader_charge_e": -1.3, "shift_from_the_mean_eV": 0.07}, {"is_this_atom's": true, "share": 0.25, "neighbours": "2 Ga at 1.89 to 1.90 Å and 2 Zn at 1.99 to 2.34 Å", "Bader_charge_e": -1.3, "shift_from_the_mean_eV": 0.27}, {"share": 0.25, "neighbours": "1 Zn at 1.98 Å and 3 In at 2.15 to 2.17 Å", "Bader_charge_e": -1.28, "shift_from_the_mean_eV": -0.24}, {"share": 0.25, "neighbours": "1 Ga at 1.94 Å and 3 In at 2.21 to 2.23 Å", "Bader_charge_e": -1.3, "shift_from_the_mean_eV": -0.1}]}], "structure_in_r²SCAN": {"shape": "One N lies on a 4-fold site of O, with 2 Ga at 1.85 to 1.90 Å and 2 Zn at 2.00 to 2.01 Å. A 4-fold site of O is empty, 2.34 Å from the N. The empty site of O is of kind 1 of 4, which has 2 Ga at 1.88 to 2.15 Å and 2 Zn at 1.97 Å in the perfect crystal. The site of O that holds N is of kind 1 of 4, which has 2 Ga at 1.88 to 2.15 Å and 2 Zn at 1.97 Å in the perfect crystal.", "largest_force_eV_per_Å": 0.03, "nearest_and_most_shifted_atoms": {"columns": "atom, x, y and z (Å from the defect's middle), Bader charge (e), and initial-state shift (eV; Ga 2p, N 1s, O 1s and Zn 2p) from its own site in the perfect crystal, or for one of the defect's own atoms from its reference", "rows": ["N1 -0.737 -0.432 -0.795 -1.54 +1.45", "Ga2 0.744 0.432 -1.493 +1.79 +0.40", "Ga3 -1.094 -0.637 1.064 +1.76 +0.61", "Zn4 -0.902 -2.332 -1.414 +1.28 +0.35", "Zn5 -2.463 0.381 -1.415 +1.28 +0.34", "Zn6 2.653 -0.610 1.155 +1.28 +1.33", "Zn7 0.805 2.625 1.146 +1.27 +1.32", "O8 0.759 2.262 -0.940 -1.29 +0.92", "O9 2.335 -0.470 -0.935 -1.30 +0.92", "O10 -2.618 0.483 1.004 -1.31 +0.03", "O11 -0.908 -2.521 1.006 -1.31 +0.06", "O12 -0.809 -0.472 2.922 -1.30 +0.61", "O13 0.830 2.347 3.051 -1.28 +0.60", "O14 2.446 -0.459 3.063 -1.27 +0.60", "O15 0.785 0.458 -3.346 -1.31 +0.54", "O16 -0.930 -2.408 -3.409 -1.28 +0.26"]}, "references": {"N_O(-1)": "One N lies on a 4-fold site of O, with 2 Ga at 1.87 Å and 2 Zn at 1.93 to 2.07 Å. The site of O that holds N is of kind 2 of 4, which has 2 Ga at 1.90 Å and 2 Zn at 1.99 to 2.34 Å in the perfect crystal."}, "primitive_cell_Å": ["6.6346 0.0248 0.0275", "-1.6479 2.8543 0.0000", "1.6985 0.9806 8.6074"], "supercell_matrix": [[-2, -3, 1], [0, 3, -1], [-1, -3, -1]], "nearest_image_Å": 13.2}, "run_times": ["r²SCAN relaxation in VASP, with core levels and a triplet's single point, 2 runs (167 to 168 atoms): 1,800 to 3,899 s each on 16 vCPUs (AMD EPYC).", "r²SCAN relaxation of the perfect cell in VASP, with core levels (168 atoms): 1,183 s on 16 vCPUs (AMD EPYC).", "r²SCAN single point in VASP, and its Bader charges in critic2, 3 runs (167 to 168 atoms): 760 to 1,620 s each on 16 vCPUs (AMD EPYC).", "r²SCAN single points without a core hole and with each, in VASP, from a semilocal warm-up, 4 runs (167 to 168 atoms): 829 to 2,516 s each on 16 vCPUs (AMD EPYC, Intel Xeon).", "HSE06 single point without a core hole, in VASP, from a semilocal warm-up, 3 runs (167 to 168 atoms): 3,777 to 4,569 s each on 16 vCPUs (AMD EPYC).", "HSE06 single point with a core hole, in VASP, from a semilocal warm-up, 9 runs (167 to 168 atoms): 2,004 to 4,472 s each on 16 vCPUs (AMD EPYC, Intel Xeon).", "PBEsol single points without a core hole and with each, in VASP, from a semilocal warm-up, 4 runs (167 to 168 atoms): 487 to 3,202 s each on 16 vCPUs (AMD EPYC).", "PBEsol single point without a core hole, in VASP, from a semilocal warm-up (168 atoms): 293 s on 16 vCPUs (AMD EPYC)."]}